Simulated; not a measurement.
{"capacitor": "A film of polar (Pca2₁) Hf₀.₅Zr₀.₅O₂ (111), 6 cation planes thick, at the polar bulk's lattice, between Ir(111) electrodes, with 1/2 O removed and 1/2 F added for each outermost cation at the top face", "model": "It's a periodic stack at 0 K, which starts as one domain with abrupt, coherent interfaces, though the search may move their outermost anions. One slab of the electrode joins the film's top to the next image's bottom, which shorts the capacitor. The cell's area is 45.3 Å², each plane has 4 of the film's cations, and the electrodes are strained onto it. The alloy is one ordered arrangement, with the same composition in every layer, so its gap can differ from a random alloy's. Unless a change is named, the film starts stoichiometric, with each face ending in a whole plane of O, one for each outermost cation. Its polar axis is at about 55° to its normal. Polarisation is counted from the cubic fluorite's, with every O kept between its two planes of cations.", "method": "Plane-wave PAW DFT in VASP 6.6.1 at 520 eV, with 4 irreducible k-points, Gaussian smearing of 0.15 eV and no spin. For each face the learned potential PET-MAD proposed structures, from a basin-hopping search of the registry and the outermost atoms' places, at one orientation of the electrode. Where it found several low ones, they were ranked by three DFT steps each, in a film of 4 cation planes whose middle was held as in the bulk. The whole stack's atoms and its third cell vector were then relaxed in r²SCAN+rVV10, with PET-MAD proposing the steps. Every other method is a single point on that structure. A barrier is the distance from the Fermi level to the film's band edge, extrapolated to its outermost cations along the straight line of the electrostatic potential at its middle's atoms, whose slope is the field. In a polar (001) fluorite that line is fitted with a tail from each face, which falls to 31% a plane, so its field is the one that the middle would have without the faces' distortions. r²SCAN+rVV10's edges are those of a crystal that repeats the film's middle, on a Γ-centred mesh and without spin–orbit coupling. Each other method's edges are those, moved by its difference from r²SCAN+rVV10 in the bulk. r²SCAN+rVV10, PBEsol, LDA and RPBE, whose gaps are too small, are each self-consistent in the whole stack, as is TASK, whose gap is wider. The values with HSE06's edges keep r²SCAN+rVV10's potential and Fermi level in the stack. The polarisation is the Berry phase of the crystal that repeats the middle, and the displacement field adds the electrons' response to the film's field, by PBEsol's optical permittivity. A layer's offset is null where it lacks a fifth or more of the bulk's anions. A contact is a pair within 1.2 times the sum of its covalent radii, and isn't a bond where anions lie between two metals.", "known_errors": "These ideal interfaces miss our marks against measured ones, which are rough, oxidised and full of defects. Our 52 barriers with HSE06's edges are a mean of 0.6 eV (28%) off, counting three that we couldn't calculate as wholly wrong, and their changes between electrodes 0.47 eV (94%), with 71% of signs right. In GaN the Fermi level always came out too near the valence band, by up to 1.2 eV. In our own tests, HSE06 in the whole stack differed from its edges alone by a mean of 0.15 eV, and by up to 0.7 (25%). An electrode twice as thick moved two stacks' barriers by up to 0.07 eV (3%), and Quantum ESPRESSO matched VASP's PBEsol barriers to a mean of 0.01 eV (under 1%). The barriers' changes on switching also miss our mark. Eight are a mean of 0.7 eV (130%) from measured ones, which is worse than guessing no change. SrRuO₃'s screening length on BaTiO₃ is 2.1 and 3.4 times two measured ones. An electrode twice as thick moved two stacks' changes by 0.05 eV (14 and 10%). The four built-in voltages that we checked against measurements were a mean of 1.3 V (about 190%) off, and two had the wrong sign. These energies have no measured values to be checked against. Faces of nearly the same energy can have very different barriers, and the search can miss a lower one. Between HfO₂, Hf₀.₅Zr₀.₅O₂ and ZrO₂ on one electrode, beyond the usual shift between those films, 30% of the barriers differed by over 0.25 eV (14% of their mean), and the worst by 2.5 eV, which can reverse the change on switching. So such a difference may come from the face that was found, and not from the film or electrode.", "numerical_checks": {"polarised_upwards": "The relaxation took 4 DFT points, and left a largest force of 0.027 eV/Å. A single point with spin ended with no moment over 0.05 µB. A finer k-mesh moves PBEsol's barriers by up to 0.004 eV (0.1% of its gap), and the voltage across the film from -0.025 to -0.028 V (by 12%).", "polarised_downwards": "The relaxation took 5 DFT points, and left a largest force of 0.011 eV/Å. A single point with spin ended with no moment over 0.05 µB. A finer k-mesh moves PBEsol's barriers by up to 0.006 eV (0.1% of its gap), and the voltage across the film from -0.393 to -0.401 V (by 2%)."}, "the_film's_bulk": {"lattice": "stress-free", "atoms_in_its_cell": 12, "that_cell's_r²SCAN+rVV10_edges_A": [5.245, 5.035, 5.057], "angles_deg": [90.0, 90.0, 90.0], "gaps_eV": {"r²SCAN+rVV10": 4.59, "PBEsol": 4.03, "LDA": 3.97, "RPBE": 4.14, "TASK": 5.33, "HSE06": 5.75}, "the_polar_phase's_r²SCAN+rVV10_polarisation_across_the_film_uC_per_cm2": 31.9, "its_PBEsol_optical_permittivity": 5.31}, "the_electrodes": {"crystal": "fcc Ir", "face": "Ir(111)", "r²SCAN+rVV10_bulk_a_b_c_A": [3.847, 3.847, 3.847], "principal_strains_to_fit_the_film_percent": [1.8, -0.8], "atomic_planes": 5, "atoms_in_its_first_plane": {"Ir": 7}}, "on_switching": {"about": "Each polarity has its own lowest interfaces, so these include any change in their bonding or registry, which a real electrode may not follow. The effective screening length is ε₀ times the barrier's change over the displacement field's, and is negative where that bonding outweighs the imperfect screening.", "the_bottom_electrode": {"electron_barrier_with_the_polarisation_pointing_away_less_towards_it_eV": {"r²SCAN+rVV10": -0.18, "PBEsol": -0.15, "LDA": -0.15, "RPBE": -0.17, "TASK": -0.18, "the_methods_agree_in_sign": "yes", "PBEsol_on_a_finer_k-mesh": -0.16}, "r²SCAN+rVV10_effective_screening_length_A": -0.022}, "the_top_electrode": {"electron_barrier_with_the_polarisation_pointing_away_less_towards_it_eV": {"r²SCAN+rVV10": -0.23, "PBEsol": -0.21, "LDA": -0.21, "RPBE": -0.23, "TASK": -0.25, "the_methods_agree_in_sign": "yes", "PBEsol_on_a_finer_k-mesh": -0.22}, "r²SCAN+rVV10_effective_screening_length_A": -0.03}, "built-in_voltage_as_the_top's_electron_barrier_less_the_bottom's_interpolated_to_no_displacement_field_V": {"r²SCAN+rVV10": -0.21, "PBEsol": -0.2, "LDA": -0.2, "RPBE": -0.19, "TASK": -0.24, "the_methods_agree_in_sign": "yes"}, "mean_of_the_two_electron_barriers_upwards_less_downwards_eV": {"r²SCAN+rVV10": 0.03, "PBEsol": 0.03, "LDA": 0.03, "RPBE": 0.03, "TASK": 0.04, "the_methods_agree_in_sign": "too close to tell"}, "energy_polarised_upwards_less_downwards_J_per_m2": {"r²SCAN+rVV10": -0.01, "PBEsol": -0.05, "LDA": -0.07, "RPBE": 0.01, "the_methods_agree_in_sign": "too close to tell", "PBEsol_on_a_finer_k-mesh": -0.06}, "r²SCAN+rVV10_voltage_on_the_top_electrode_that_would_make_both_equally_stable_to_first_order_V": 0.01}, "what_the_change_does": {"about": "These are against the same capacitor with no change. The changed face was searched afresh, so they include any change in its reconstruction or registry, which can outweigh a small change's own effect. The O goes to O₂ and the F comes from F₂ at 0 K, with no zero-point energy or correction of the molecule's binding.", "without_the_change": "It stays polar, with 106% of the bulk's polarisation across its middle.", "polarised_upwards": {"outcome": "It stays polar, with 100% of the bulk's polarisation across its middle.", "shift_of_the_top's_electron_barrier_eV": {"r²SCAN+rVV10": -0.22, "PBEsol": -0.21, "LDA": -0.21, "RPBE": -0.2, "TASK": -0.25, "the_methods_agree_in_sign": "yes"}, "energy_of_the_change_eV_for_each_atom_replaced": {"r²SCAN+rVV10": -0.63, "PBEsol": -0.47, "LDA": -0.47, "RPBE": -0.45, "the_methods_agree_in_sign": "yes", "PBEsol_on_a_finer_k-mesh": -0.48}}, "polarised_downwards": {"outcome": "It stays polar, with 112% of the bulk's polarisation across its middle.", "shift_of_the_top's_electron_barrier_eV": {"r²SCAN+rVV10": -0.32, "PBEsol": -0.29, "LDA": -0.3, "RPBE": -0.29, "TASK": -0.36, "the_methods_agree_in_sign": "yes"}, "energy_of_the_change_eV_for_each_atom_replaced": {"r²SCAN+rVV10": -0.62, "PBEsol": -0.4, "LDA": -0.38, "RPBE": -0.47, "the_methods_agree_in_sign": "yes", "PBEsol_on_a_finer_k-mesh": -0.39}}}, "polarised_upwards": {"outcome": "It stays polar, with 100% of the bulk's polarisation across its middle.", "between_the_outermost_cation_planes_A": 14.77, "barriers_at_the_bottom_and_top_eV": {"HSE06's edges on r²SCAN+rVV10's line-up": {"for_electrons": [2.5, 2.48], "for_holes": [3.21, 3.24]}, "r²SCAN+rVV10": {"for_electrons": [2.08, 2.06], "for_holes": [2.48, 2.5]}, "PBEsol": {"for_electrons": [1.79, 1.76], "for_holes": [2.2, 2.23]}, "LDA": {"for_electrons": [1.73, 1.7], "for_holes": [2.21, 2.24]}, "RPBE": {"for_electrons": [1.85, 1.84], "for_holes": [2.25, 2.27]}, "TASK": {"for_electrons": [2.5, 2.46], "for_holes": [2.79, 2.83]}, "PBEsol_on_a_finer_k-mesh": {"for_electrons": [1.78, 1.76], "for_holes": [2.2, 2.23]}}, "upward_field_in_the_film_MV_per_cm": {"r²SCAN+rVV10": -0.1, "PBEsol": -0.2, "LDA": -0.2, "RPBE": -0.1, "TASK": -0.3}, "r²SCAN+rVV10_in_the_middle": {"upward_polarisation_of_its_structure_at_no_field_uC_per_cm2": 31.9, "upward_displacement_field_uC_per_cm2": 31.9, "strain_across_the_film_percent": 0.0}, "r²SCAN+rVV10_cation_planes_from_the_bottom": {"height_A": [0.0, 2.95, 5.9, 8.85, 11.8, 14.77], "cations'_offset_above_their_layer's_anions_A": [0.13, 0.18, 0.17, 0.17, 0.17, null], "that_offset_in_the_bulk_A": [0.17, 0.17, 0.17, 0.17, 0.17, 0.17], "states_at_the_Fermi_level_per_eV_and_cation": [0.054, 0.0034, 0.00019, 0.00019, 0.0039, 0.095], "cations'_mean_Bader_charge_e": [2.6, 2.67, 2.67, 2.67, 2.67, 2.51]}, "r²SCAN+rVV10_interfaces": {"bottom": {"outermost_cations_to_the_electrode's_first_plane_A": 2.94, "that_plane's_buckling_A": 0.14, "outermost_non-metals'_heights_beyond_those_cations_A": {"O": [0.44, 0.76, 0.86, 1.01]}, "contacts_from_the_film_to_the_electrode": [{"pair": "O–Ir", "per_nm2": 8.8, "shortest_and_mean_A": [1.98, 2.15]}, {"pair": "Hf–Ir", "per_nm2": 15.5, "shortest_and_mean_A": [2.99, 3.45]}, {"pair": "Zr–Ir", "per_nm2": 13.3, "shortest_and_mean_A": [3.03, 3.39]}], "Bader_charge_of_the_electrode's_nearer_half_e_per_nm2": 0.68, "outermost_non-metals'_mean_Bader_charges_e": {"O": -1.21}, "search": "PET-MAD relaxed 192 structures, and DFT tried 2. In J/m² over the chosen one they had 0.00, 0.03 in r²SCAN+rVV10, roughly, and 0.00, 0.07 on PET-MAD."}, "top": {"outermost_cations_to_the_electrode's_first_plane_A": 2.66, "that_plane's_buckling_A": 0.2, "outermost_non-metals'_heights_beyond_those_cations_A": {"F": [-0.61, 0.11], "O": [0.59, 0.73]}, "contacts_from_the_film_to_the_electrode": [{"pair": "O–Ir", "per_nm2": 4.4, "shortest_and_mean_A": [2.02, 2.06]}, {"pair": "Hf–Ir", "per_nm2": 15.5, "shortest_and_mean_A": [2.82, 3.24]}, {"pair": "Zr–Ir", "per_nm2": 15.5, "shortest_and_mean_A": [2.86, 3.22]}], "Bader_charge_of_the_electrode's_nearer_half_e_per_nm2": -3.07, "outermost_non-metals'_mean_Bader_charges_e": {"F": -0.81, "O": -1.22}, "search": "PET-MAD relaxed 192 structures, and DFT tried 4. In J/m² over the chosen one they had 0.00, 0.17, 0.25, 0.24 in r²SCAN+rVV10, roughly, and 0.00, 0.12, 0.16, 0.20 on PET-MAD."}}, "r²SCAN+rVV10_structure": {"formula": "O46Hf12Zr12F2Ir35", "cell_A": [[-3.486, 6.227, 0.0], [-7.27, 0.0, 0.0], [-0.762, -3.035, 29.198]], "only_these_atoms_are_printed": "those from 0.7 Å inside the outermost cations' planes to 3.7 Å outside", "atoms_x_y_z_A": "Ir -6.45 0.17 -3.02; Ir -5.85 2.80 -2.98; Ir -7.93 4.58 -2.98; Ir -3.87 1.03 -2.96; Ir -1.22 1.89 -2.91; Ir -3.29 3.71 -2.88; Ir -5.34 5.47 -2.87; O -7.92 4.48 -1.01; O -1.09 1.63 -0.86; O -3.34 4.13 -0.76; O -5.51 5.33 -0.49; O -5.66 1.14 -0.44; Hf -3.56 6.17 -0.17; Zr -5.22 3.14 -0.04; Zr -7.41 6.21 -0.01; Hf -8.98 3.22 0.22; O -3.46 1.99 0.56; O -5.01 5.49 14.15; F -8.62 3.65 14.16; Hf -6.70 4.38 14.69; Zr -3.31 4.25 14.70; Hf -4.85 1.42 14.81; F -6.46 0.04 14.88; Zr -1.06 1.28 14.89; O -2.91 2.00 15.36; O -5.03 3.44 15.50; Ir -7.07 5.36 17.32; Ir -7.61 2.71 17.37; Ir -9.64 4.50 17.43; Ir -2.93 1.81 17.45; Ir -0.92 0.03 17.46; Ir -5.58 0.91 17.48; Ir -5.02 3.60 17.52"}}, "polarised_downwards": {"outcome": "It stays polar, with 112% of the bulk's polarisation across its middle.", "between_the_outermost_cation_planes_A": 14.74, "barriers_at_the_bottom_and_top_eV": {"HSE06's edges on r²SCAN+rVV10's line-up": {"for_electrons": [2.68, 2.25], "for_holes": [3.05, 3.48]}, "r²SCAN+rVV10": {"for_electrons": [2.25, 1.82], "for_holes": [2.32, 2.75]}, "PBEsol": {"for_electrons": [1.94, 1.55], "for_holes": [2.06, 2.46]}, "LDA": {"for_electrons": [1.88, 1.49], "for_holes": [2.07, 2.46]}, "RPBE": {"for_electrons": [2.02, 1.61], "for_holes": [2.1, 2.5]}, "TASK": {"for_electrons": [2.68, 2.2], "for_holes": [2.62, 3.1]}, "PBEsol_on_a_finer_k-mesh": {"for_electrons": [1.94, 1.54], "for_holes": [2.06, 2.46]}}, "upward_field_in_the_film_MV_per_cm": {"r²SCAN+rVV10": -2.9, "PBEsol": -2.7, "LDA": -2.7, "RPBE": -2.7, "TASK": -3.2}, "r²SCAN+rVV10_in_the_middle": {"upward_polarisation_of_its_structure_at_no_field_uC_per_cm2": -35.9, "upward_displacement_field_uC_per_cm2": -37.2, "strain_across_the_film_percent": -0.1}, "r²SCAN+rVV10_cation_planes_from_the_bottom": {"height_A": [0.0, 2.93, 5.87, 8.82, 11.77, 14.74], "cations'_offset_above_their_layer's_anions_A": [-0.25, -0.18, -0.19, -0.19, -0.18, null], "that_offset_in_the_bulk_A": [-0.17, -0.17, -0.17, -0.17, -0.17, -0.17], "states_at_the_Fermi_level_per_eV_and_cation": [0.067, 0.0038, 0.00017, 0.00013, 0.0027, 0.052], "nearest_phase_of_each_layer": ["polar downwards, but distorted", "polar downwards", "polar downwards", "polar downwards", "polar downwards", null], "cations'_mean_Bader_charge_e": [2.55, 2.67, 2.67, 2.67, 2.67, 2.59]}, "r²SCAN+rVV10_interfaces": {"bottom": {"outermost_cations_to_the_electrode's_first_plane_A": 2.76, "that_plane's_buckling_A": 0.15, "outermost_non-metals'_heights_beyond_those_cations_A": {"O": [-0.34, 0.61, 0.72, 0.77]}, "contacts_from_the_film_to_the_electrode": [{"pair": "O–Ir", "per_nm2": 6.6, "shortest_and_mean_A": [2.03, 2.09]}, {"pair": "Zr–Ir", "per_nm2": 15.5, "shortest_and_mean_A": [2.86, 3.31]}, {"pair": "Hf–Ir", "per_nm2": 13.3, "shortest_and_mean_A": [2.94, 3.26]}], "Bader_charge_of_the_electrode's_nearer_half_e_per_nm2": -1.44, "outermost_non-metals'_mean_Bader_charges_e": {"O": -1.24}, "search": "PET-MAD relaxed 192 structures, and DFT tried 3. In J/m² over the chosen one they had 0.00, 0.08, 0.00 in r²SCAN+rVV10, roughly, and 0.00, 0.04, 0.06 on PET-MAD."}, "top": {"outermost_cations_to_the_electrode's_first_plane_A": 2.95, "that_plane's_buckling_A": 0.19, "outermost_non-metals'_heights_beyond_those_cations_A": {"F": [0.16, 0.94], "O": [0.71, 0.8]}, "contacts_from_the_film_to_the_electrode": [{"pair": "O–Ir", "per_nm2": 4.4, "shortest_and_mean_A": [2.11, 2.18]}, {"pair": "F–Ir", "per_nm2": 2.2, "shortest_and_mean_A": [2.13, 2.13]}, {"pair": "Zr–Ir", "per_nm2": 13.3, "shortest_and_mean_A": [2.85, 3.4]}, {"pair": "Hf–Ir", "per_nm2": 15.5, "shortest_and_mean_A": [2.91, 3.46]}], "Bader_charge_of_the_electrode's_nearer_half_e_per_nm2": -0.94, "outermost_non-metals'_mean_Bader_charges_e": {"F": -0.79, "O": -1.23}, "search": "PET-MAD relaxed 192 structures, and DFT tried 4. In J/m² over the chosen one they had 0.00, 0.04, 0.10, 0.11 in r²SCAN+rVV10, roughly, and 0.00, 0.02, 0.04, 0.08 on PET-MAD."}}, "r²SCAN+rVV10_structure": {"formula": "O46Hf12Zr12F2Ir35", "cell_A": [[-3.486, 6.227, 0.0], [-7.27, 0.0, 0.0], [1.573, -2.325, 29.262]], "only_these_atoms_are_printed": "those from 0.7 Å inside the outermost cations' planes to 3.7 Å outside", "atoms_x_y_z_A": "Ir -8.13 2.07 -2.82; Ir -6.08 0.30 -2.82; Ir -5.49 2.94 -2.79; Ir -7.57 4.74 -2.76; Ir -2.88 3.84 -2.75; Ir -3.44 1.21 -2.69; Ir -4.88 5.69 -2.66; O -5.68 2.84 -0.77; O -7.77 4.51 -0.72; O -4.27 6.09 -0.61; Zr -9.69 4.93 -0.08; Hf -5.86 4.84 -0.03; Zr -7.52 1.95 -0.02; Hf -4.00 1.94 0.13; O -2.12 2.68 0.34; O -5.73 0.73 0.56; O -7.25 4.26 14.16; Hf -1.74 3.06 14.46; Zr -5.53 2.98 14.67; Zr -6.94 6.17 14.86; F -4.99 4.98 14.90; O -5.23 0.93 14.91; Hf -7.15 0.11 14.96; O -7.41 2.14 15.45; O -9.61 4.65 15.54; F -3.07 1.98 15.68; Ir -6.90 5.37 17.60; Ir -7.50 2.66 17.63; Ir -9.55 4.48 17.65; Ir -4.33 6.21 17.70; Ir -4.93 3.57 17.71; Ir -5.46 0.91 17.72; Ir -2.86 1.79 17.79"}}, "run_times": ["r²SCAN+rVV10 relaxation of the film's bulk crystal in VASP (12 atoms): 830 s on 32 vCPUs (AMD EPYC).", "r²SCAN+rVV10, PBEsol, LDA, RPBE, TASK band edges of the film's bulk crystal in VASP (12 atoms): 117 s on 32 vCPUs (AMD EPYC).", "HSE06 band edges of the film's bulk crystal in VASP (12 atoms): 3,415 s on 32 vCPUs (AMD EPYC).", "r²SCAN+rVV10 Berry phases and PBEsol optical permittivity of the film's bulk crystal in VASP (12 atoms): 938 s on 32 vCPUs (AMD EPYC).", "r²SCAN+rVV10 relaxation of an electrode's bulk crystal in VASP (4 atoms): 359 s on 16 vCPUs (AMD EPYC).", "r²SCAN+rVV10 relaxation and single points of a molecule in VASP, 2 runs (2 atoms): 257 to 313 s each on 16 vCPUs (AMD EPYC).", "search for an interface's structure with the learned potential PET-MAD, 4 runs (71 atoms): 267 to 488 s each on 32 vCPUs (AMD EPYC, Intel Xeon).", "first relaxation of a capacitor with the learned potential PET-MAD, 15 runs (83 to 107 atoms): 11 to 23 s each on 8 vCPUs (AMD EPYC, Intel Xeon).", "r²SCAN+rVV10 relaxation of a capacitor in VASP, with steps from PET-MAD, 15 runs (83 to 107 atoms): 1,096 to 3,007 s each on 32 vCPUs (AMD EPYC, Intel Xeon).", "r²SCAN+rVV10 single point of a capacitor in VASP, with Bader charges by critic2, 3 runs (107 atoms): 926 to 1,341 s each on 32 vCPUs (AMD EPYC).", "PBEsol, LDA, RPBE single points of a capacitor in VASP, 3 runs (107 atoms): 667 to 996 s each on 32 vCPUs (AMD EPYC, Intel Xeon).", "PBEsol single point of a capacitor in VASP, 3 runs (107 atoms): 824 to 1,696 s each on 32 vCPUs (AMD EPYC, Intel Xeon).", "r²SCAN+rVV10 single point of a capacitor with spin in VASP, 3 runs (107 atoms): 1,402 to 1,697 s each on 32 vCPUs (AMD EPYC, Intel Xeon).", "TASK single point of a capacitor in VASP, 3 runs (107 atoms): 770 to 959 s each on 32 vCPUs (AMD EPYC, Intel Xeon).", "r²SCAN+rVV10 band edges and Berry phase of a crystal that repeats the film's middle in VASP, 3 runs (12 atoms): 64 to 107 s each on 32 vCPUs (AMD EPYC, Intel Xeon)."]}